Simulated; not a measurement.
{"formula": "Zr10Sn3Sb3", "space_group": "P-62m", "property": "plasma frequency and Fermi velocity", "method": {"name": "r²SCAN", "program": "The DFT code and BoltzTraP2 26.3.1", "known_error": "In our tests on 28 metals, its plasma frequencies missed the measured ones by 13% in the median and were mostly too high, most of all in the magnets Fe and FeSn, at 1.7 and 2.6 times the measured."}, "notes": ["BoltzTraP2 interpolated the bands from 360 irreducible k-points. The sums over the Fermi surface are at 300 K, without spin–orbit coupling. The plasma frequency is Drude's, unscreened. All electrons are taken to have one mean free path λ, which isn't calculated. Correlations that make electrons heavier are left out."], "structure": {"cell": {"a": 8.508, "c": 5.778}, "sites": [["Zr", "3f", 0.2536, 0, 0], ["Zr", "3g", 0.7503, 0, 0.5], ["Zr", "4h", "1/3", "2/3", 0.2492], ["Sn", "3f", 0.6125, 0, 0], ["Sb", "3g", 0.3897, 0, 0.5]], "relaxed_in": "r²SCAN", "starting_structure": "a calculated one from the Alexandria database"}, "values": {"plasma_frequency_eV": 2.42, "rms_fermi_velocity_1e5_m_per_s": 2.98, "resistivity_times_mean_free_path_1e-16_ohm_m2": 28.1, "lowest_plasma_frequency_eV": 1.51, "highest_plasma_frequency_eV": 3.62, "resistivity_times_mean_free_path_along_best_axis_1e-16_ohm_m2": 14.6, "resistivity_times_mean_free_path_along_worst_axis_1e-16_ohm_m2": 52.0}, "ground_state": {"method": "r²SCAN", "program": "dft", "energy_above_hull_meV_per_atom": 10, "magnetic_order": "none"}, "notes_on_the_results": {"notes": ["The plasma frequency is 1.51 eV in the ab plane and 3.62 along c, with a root mean square of 2.42. On their own k-mesh, these sums have 0.57 states per eV and atom at the Fermi level.", "The resistivity times λ is 52.0 × 10⁻¹⁶ Ω m² in the ab plane and 14.6 along c, with a harmonic mean of 28.1."]}, "run_times": {"this_property": ["r²SCAN single point with band energies, 7 runs (16 atoms, 175 k-points): from 23 s (bands at 35 k-points) to 88 s (bands at 320 k-points) on 16 vCPUs (AMD EPYC), summing to 6.1 min.", "BoltzTraP2, band interpolation and Boltzmann transport, 4 runs (16 atoms): from 3 s (8 bands, 35 irreducible k-points) to 4 s (9 bands, 360 irreducible k-points) on 4 vCPUs (Intel Xeon), summing to 13 s.", "Together these used 98 vCPU-minutes."]}}